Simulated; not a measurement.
{"formula": "NaCaAcCl6", "space_group": "P-31c", "property": "relaxed structure and formation energy", "method": {"name": "r²SCAN+rVV10", "program": "dft", "known_error": "On compounds with a large volume per atom in our tests, it missed measured formation enthalpies by 0.06 eV per atom and volumes by 1.7% on average."}, "notes": ["A learned potential took the relaxation's first steps, and DFT finished it. No distortion of lower symmetry was looked for, except any that an order of spins or orbitals brings, so the crystal may be unstable against one.", "The values with spin–orbit coupling rest on a further run, with no atom moved. All the others leave it out.", "The hull is built from a list of measured and predicted phases of these elements, in the same method. Most of those were relaxed by a learned potential and then loosely by DFT, which in a few left the potential's cell as it was.", "The formation energy is relative to bcc Na, fcc Ca, fcc Ac and Cl₂ molecules.", "Our list of phases has no other structure of this formula, so none was compared.", "Actinium has no stable isotope, so this crystal is radioactive.", "The gap of a halide in r²SCAN+rVV10 is typically 25 to 35% too narrow, by our tests."], "structure": {"cell": {"a": 7.213, "c": 11.747}, "sites": [["Na", "2b", 0, 0, 0], ["Ca", "2c", "1/3", "2/3", 0.25], ["Ac", "2d", "2/3", "1/3", 0.25], ["Cl", "12i", 0.0175, 0.3483, 0.1236]], "relaxed_in": "r²SCAN+rVV10", "before_relaxation": {"source": "a calculated one from the Alexandria database", "space_group": "P-31c", "cell": {"a": 7.312, "c": 12.294}, "sites": [["Na", "2b", 0, 0, 0], ["Ca", "2c", "1/3", "2/3", 0.25], ["Ac", "2d", "2/3", "1/3", 0.25], ["Cl", "12i", 0.0144, 0.3518, 0.128]]}}, "values": {"formation_energy_eV_per_atom": -2.63, "energy_above_hull_meV_per_atom": 100, "cohesive_energy_eV_per_atom": 4.3, "band_gap_eV": 5.57, "gap_is_direct": false, "least_direct_gap_eV": 5.69, "density_g_per_cm3": 3.15, "volume_Å3_per_atom": 29.4, "magnetic_order": "none", "formation_energy_with_spin_orbit_eV_per_atom": -2.628, "band_gap_with_spin_orbit_eV": 5.57, "least_direct_gap_with_spin_orbit_eV": 5.69, "dimensions_of_bonding": 3, "is_polar": false, "nearest_neighbours_Å": {"Ca–Cl": 2.73, "Na–Cl": 2.85, "Ac–Cl": 2.89}, "neighbours": {"Na": "6 Cl at 2.85 Å [NaCl₆ octahedron, angles 84 to 96°]", "Ca": "6 Cl at 2.73 Å [CaCl₆ octahedron, angles 86 to 93°]", "Ac": "6 Cl at 2.89 Å [AcCl₆ octahedron, angles 81 to 96°]", "Cl": "1 Ca at 2.73 Å, 1 Na at 2.85 Å and 1 Ac at 2.89 Å"}, "lowest_mixture_of_other_formulas": [{"formula": "AcCl3", "space_group": "P6_3/m", "share_of_atoms": 0.444, "formation_energy_eV_per_atom": -2.962, "structure_is_from": "the Materials Project"}, {"formula": "CaCl2", "space_group": "Pbca", "share_of_atoms": 0.333, "formation_energy_eV_per_atom": -2.808, "structure_is_by_analogy": true}, {"formula": "NaCl", "space_group": "Fm-3m", "share_of_atoms": 0.222, "formation_energy_eV_per_atom": -2.147, "structure_is_from": "the Materials Project"}], "energy_above_that_mixture_meV_per_atom": 100}, "notes_on_the_results": {"notes": ["Through its 6 Cl, Na shares corners with 6 Ca and 6 Ac. Through its 6 Cl, Ca shares edges with 3 Ac, and corners with 6 Na. Through its 6 Cl, Ac shares edges with 3 Ca, and corners with 6 Na.", "The CaCl₂ in the mixture lies 10 meV per atom below a measured form, which is in space group Pnnm (COD 1011280).", "No moments survive from a start with parallel spins.", "The band gap is indirect, from Γ to M. The least direct gap lies at M."]}, "run_times": {"relaxation_and_ground_state": ["The learned potential PET-MAD, first guess at the structure, which DFT may not use (18 atoms): 13 s on 4 vCPUs (AMD EPYC).", "r²SCAN+rVV10 single point, 2 runs (18 atoms): 46 s (18 k-points) and 1.8 min (32 k-points, spin-polarised) on 4 vCPUs (Intel Xeon).", "r²SCAN+rVV10 single point (18 atoms, 81 k-points): 19 s on 16 vCPUs (Intel Xeon).", "r²SCAN+rVV10 relaxation (18 atoms, 32 k-points, 5 steps): 38 s on 16 vCPUs (Intel Xeon).", "r²SCAN+rVV10 single point with band energies (18 atoms, 32 k-points, bands at 25 k-points): 19 s on 16 vCPUs (Intel Xeon).", "r²SCAN+rVV10 single point with band energies (18 atoms, 32 k-points, bands at 9 k-points): 82 s on 4 vCPUs (Intel Xeon).", "r²SCAN+rVV10+SOC single point with band energies (18 atoms, 18 k-points, bands at 9 k-points): 1.8 min on 16 vCPUs (Intel Xeon).", "Together these used 65 vCPU-minutes."]}}